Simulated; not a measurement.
{"formula": "La6Bi3Sb2Se", "space_group": "C2/m", "property": "orbital make-up of the electronic states", "method": {"name": "r²SCAN+rVV10, with Löwdin's projections of the states", "program": "our DFT code", "known_error": "In our tests on 61 crystals, our DFT code and VASP agreed within 0.05 eV on a centre and 1 point on a share nine times in ten, but another choice of orbitals often changes a share by 10 to 60% of itself, and typically moves a centre by 0.1 eV, or by 0.3 for an early metal's d and 0.7 for a metal's p."}, "notes": ["Our DFT code projects the states on free atoms' orbitals, made orthogonal by Löwdin's method, and our own script averages over energy, so counts and shares are approximate.", "A shell's centre is the mean energy of the middle 80% of its filled states, over all its element's atoms, and its marks are the means around their 10% and 90% points. Its count includes its share of the bonds, so a formally empty shell has one too.", "Energies are from the Fermi level, and states are counted down to −12 eV, or −17 for La 5d, Bi 6s, Bi 6p, Sb 5s, Sb 5p and Se 4p. A shell may have gaps between its marks, so its centre is a mean and needn't be a level. Weight in a distant band can pull a mark far out, and the centre too.", "Densities of states are of both spins, and are converged to about 5%, except beside narrow peaks and in dips. Those at the Fermi level are averaged over about 0.1 eV, so beside a steep edge they take in its tail.", "The rest of the states lies in shells that aren't named, such as most elements' outer s, or in no orbital, as between the atoms. Most metals' empty p shells aren't projected on, so their neighbours' counts and shares take in part of that weight.", "The d shell of La is wide enough to take in part of the neighbours' states, so its weight in the filled states and at the Fermi level can be too high.", "The f shell of La is empty in the free atom, so its count is mixed in from other states, and its weight in the filled states and at the Fermi level depends much on the projection.", "These states are calculated without spin–orbit coupling, which would split Bi 6p, Sb 5p and Se 4p."], "structure": {"cell": {"a": 20.048, "b": 4.602, "c": 9.21, "beta": 103.29}, "sites": [["La", "4i", 0.1633, 0, 0.5845], ["La", "4i", 0.1677, 0, 0.0812], ["La", "4i", 0.4998, 0, 0.2566], ["Bi", "2a", 0, 0, 0], ["Bi", "4i", 0.3329, 0, 0.6652], ["Sb", "4i", 0.3348, 0, 0.1688], ["Se", "2c", 0, 0, 0.5]], "relaxed_in": "r²SCAN+rVV10", "starting_structure": "a calculated one from the Alexandria database"}, "values": {"filled_shells": {"La 5d": {"electrons_per_atom": 2.0, "centre_eV": null, "lower_mark_eV": null, "upper_mark_eV": -1.0}, "La 4f": {"electrons_per_atom": 0.2, "centre_eV": -1.73, "lower_mark_eV": -4.2, "upper_mark_eV": -0.6}, "Bi 6s": {"electrons_per_atom": 1.6, "centre_eV": -10.63, "lower_mark_eV": -10.8, "upper_mark_eV": -10.4}, "Bi 6p": {"electrons_per_atom": 3.7, "centre_eV": -2.08, "lower_mark_eV": -3.1, "upper_mark_eV": -1.3}, "Sb 5s": {"electrons_per_atom": 1.5, "centre_eV": -9.05, "lower_mark_eV": -9.2, "upper_mark_eV": -8.9}, "Sb 5p": {"electrons_per_atom": 3.7, "centre_eV": -2.26, "lower_mark_eV": -3.2, "upper_mark_eV": -1.4}, "Se 4p": {"electrons_per_atom": 4.6, "centre_eV": -4.06, "lower_mark_eV": -4.4, "upper_mark_eV": -3.1}}, "states_at_the_fermi_level_per_eV_per_atom": 0.23, "mean_states_per_eV_per_atom_in_ranges_from_the_fermi_level": {"−1.5 to 0 eV": 0.31, "−0.3 to 0 eV": 0.19, "0 to 0.3 eV": 0.35, "0 to 1.5 eV": 0.92}, "shares_at_the_fermi_level_percent": {"La 5d": 73, "La 4f": 10, "Bi 6p": 7, "Sb 5p": 4, "Se 4p": 1, "the rest": 4}, "states_at_the_fermi_level_per_eV_per_atom_of_its_element": {"La 5d": 0.34, "La 4f": 0.049, "Bi 6s": 0.001, "Bi 6p": 0.066, "Sb 5s": 0.001, "Sb 5p": 0.06, "Se 4p": 0.03}}, "ground_state": {"method": "r²SCAN+rVV10", "program": "our DFT code", "energy_above_hull_meV_per_atom": 7, "magnetic_order": "none"}, "notes_on_the_results": {"notes": ["Part of La 5d lies far down, among the s bands, which pull its lower mark down to −7.6 eV, and can pull its centre too, which comes out at −2.52 eV, so neither is given as a value.", "Within 1.5 eV of the Fermi level the density of states, per eV and atom and averaged over about 0.1 eV, is highest (4.39) at the upper end of that range. Within 1.5 eV of the Fermi level it is lowest (0.058) at −0.60 eV."]}, "run_times": {"this_property": ["Our DFT code, r²SCAN+rVV10 single point with density of states (12 atoms, 256 k-points, 1,800-point k-mesh for the density of states): 2.3 min on 16 vCPUs (AMD EPYC)."]}}